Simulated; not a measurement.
{"formula": "Ca4AuSn3", "space_group": "P4/mmm", "property": "Mössbauer parameters", "of": {"nucleus": "119Sn"}, "method": {"name": "r²SCAN", "program": "dft", "known_error": "In our tests its isomer shifts missed 27 measured ones by 0.12 mm/s on average, and its splittings were typically a quarter off, and too large for tin(II)."}, "notes": ["The parameters are for atoms at rest. Velocities are for the γ ray of 23.87 keV. The splitting has the sign of eQVzz, for the excited level's tabulated quadrupole moment Q of −132 mb (Stone, IAEA, INDC(NDS)-0833, 2021). A site's number counts its element's sites in the structure's order.", "The isomer shift is against CaSnO₃ or SnO₂, from the density at the nucleus by a straight line that is fitted to the measured shifts of 27 sites. How well it ranks similar crystals hasn't been tested.", "Spin–orbit coupling is left out, which can move the gradients at and beside Au and Sn. In our tests it moved some heavy elements' by next to nothing, and Bi's in Bi₂Se₃ by over half."], "values": {"sites": {"Sn1": {"isomer_shift_mm_per_s": 2.24, "quadrupole_splitting_mm_per_s": 1.81, "Vzz_1e21_V_per_m2": -21.8, "asymmetry": 0, "Vzz_axis": "along c"}, "Sn2": {"isomer_shift_mm_per_s": 2.2, "quadrupole_splitting_mm_per_s": 1.84, "Vzz_1e21_V_per_m2": -22.2, "asymmetry": 0, "Vzz_axis": "along c"}}, "mean_isomer_shift_mm_per_s": 2.22}, "structure": {"cell": {"a": 3.552, "c": 16.997}, "sites": [["Ca", "2g", 0, 0, 0.108], ["Ca", "2g", 0, 0, 0.3671], ["Au", "1c", 0.5, 0.5, 0], ["Sn", "1d", 0.5, 0.5, 0.5], ["Sn", "2h", 0.5, 0.5, 0.2367]], "relaxed_in": "r²SCAN", "starting_structure": "a calculated one from the Alexandria database"}, "ground_state": {"method": "r²SCAN", "program": "dft", "energy_above_hull_meV_per_atom": 51, "magnetic_order": "none"}, "notes_on_the_results": {"notes": ["By Löwdin's projections, Sn1's valence shell holds 1.52 s and 3.02 p electrons, of which the p orbital along the axis of Vzz holds 1.21 electrons, and the two across it 0.90 each on average; Sn2's valence shell holds 1.51 s and 3.06 p electrons, of which the p orbital along the axis of Vzz holds 1.24 electrons, and the two across it 0.91 each on average. These counts move charge from anions to cations, so they compare only between sites with like neighbours, and to about 0.03 electron. In our tests such counts followed large changes of a gradient, but not always those of about 10%. In a few test crystals an s electron was worth about +3.6 mm/s of shift, and a p electron −0.4."]}, "run_times": {"this_property": ["r²SCAN single point with electric field gradients (8 atoms, 1,944 k-points): 14 s on 16 vCPUs (AMD EPYC).", "r²SCAN single point with electric field gradients (8 atoms, 900 k-points): 23 s on 4 vCPUs (AMD EPYC).", "r²SCAN single point (8 atoms, 392 k-points): 15 s on 4 vCPUs (AMD EPYC).", "Together these used 6.3 vCPU-minutes."]}}